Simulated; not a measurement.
{"formula": "Hf3Zr3IrSb2", "space_group": "P-62m", "property": "optical response and colour of a metal", "method": {"name": "r²SCAN", "program": "dft", "known_error": "In our tests on 21 metals, its reflectance near 633 nm missed the measured one by 4 percentage points in the median, but by 19 to 28 in copper, TiN and AuAl₂, and in an earlier test by 38 in VN."}, "notes": ["The spectrum is that of independent particles, without local fields or spin–orbit coupling. The free electrons' damping isn't calculated, but taken as 0.1 eV. The transitions between bands are smeared by 0.1 eV, and their lifetimes, which would smooth peaks and dips, are left out.", "A reflectance is a flat surface's at normal incidence, and the colour is that of its mirror reflection in daylight. They and ε are means over polarisations. The film is free-standing and has that mean ε, and the sunlight is AM1.5G. The sphere is far smaller than the wavelength, and a value for a range is a mean over photon energy.", "The lowest plasmon is taken as the first energy at which ε₁ rises through zero with an ε₂ under 2, or under 5 if that zero is sharp. The strongest peak of energy loss can lie far higher. Over 8 eV ε₁ often grazes zero, so the plasmon can be many eV wide, and another zero could have counted. Its energy hasn't been tested against measurement."], "values": {"unscreened_plasma_energy_of_free_electrons_eV": 3.38, "least_unscreened_plasma_energy_over_polarisations_eV": 1.83, "polarisation_of_plasmon_and_onset": "along c", "lowest_plasmon_eV": 17.8, "interband_onset_eV": null, "reflectance_percent": {"450 nm": 49, "550 nm": 54, "633 nm": 54, "650 nm": 55}, "permittivity_at_633_nm": {"ε1": 1.7, "ε2": 22}, "interband_ε2": {"0.5 eV": 45, "0.75 eV": 36, "1 eV": 26, "1.25 eV": 27, "1.5 eV": 27, "2 eV": 22, "3 eV": 11, "5 eV": 11}, "colour_CIELAB": {"L*": 78, "a*": -1, "b*": 4, "C*": 5}, "sunlight_absorbed_by_an_opaque_piece_percent": 45, "daylight_through_a_10_nm_film_percent": 22, "width_of_hyperbolic_range_eV": 0.0, "absorption_of_a_small_sphere_in_water_um2_per_um3": {"400 to 700 nm": 15, "700 to 1350 nm": 4.5}, "mean_interband_ε2_from_800_to_2500_nm": 31}, "structure": {"cell": {"a": 7.817, "c": 3.657}, "sites": [["Hf", "3f", 0.2469, 0, 0], ["Zr", "3g", 0.5959, 0, 0.5], ["Ir", "1b", 0, 0, 0.5], ["Sb", "2c", "1/3", "2/3", 0]], "relaxed_in": "r²SCAN", "starting_structure": "a calculated one from the Open Quantum Materials Database"}, "ground_state": {"method": "r²SCAN", "program": "dft", "energy_above_hull_meV_per_atom": 0, "magnetic_order": "none"}, "notes_on_the_results": {"notes": ["The free electrons' plasma energy is 3.38 eV (1.8 across c and 5.2 along c). The plasmon is given for light polarised along c, where the crystal conducts best. That polarisation's ε₁ first rises through zero at 1.16 eV, but with an ε₂ of 22 that is too damped to count as a plasmon. The lowest zero that is sharp, or has little loss, is the plasmon at 17.80 eV.", "For light polarised along c, the ε₂ of the transitions between bands is already over 1 at 0.3 eV, the lowest energy that is looked at, so no onset is given. A clear window, in which it stays under 1 just above the plasmon, is looked for only where the plasmon lies under 5 eV.", "At 633 nm, by axis, ε is 3.5 + 22i across c and −2.1 + 22i along c. Depending on the polarisation, it reflects 53% across c and 57% along c, a contrast of 4 points.", "The absorption of a small sphere of it in water has no strong, clear peak between 0.5 and 5 eV, but rises to 46 μm² per μm³ by 5 eV. The sphere's plasmon needs ε₁ near −3.5 and a small ε₂.", "From 1.59 eV to 3.08 eV, ε₁ is negative for one polarisation and positive for another, and that is the widest of several such stretches. But to count as hyperbolic it has to be larger in size than ε₂ in both, and no such range is 0.05 eV wide. Within that stretch it comes nearest at 3.01 eV, where ε is 1.8 + 12i across c and −1.4 + 9.2i along c."]}, "run_times": {"this_property": ["r²SCAN single point with independent-particle optics (9 atoms, 432 k-points, 174 bands, k·p interpolation between the k-points): 2.8 min on 4 vCPUs (AMD EPYC)."]}}